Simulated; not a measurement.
{"property": "hyperfine couplings of a paramagnetic defect, as ESR and ENDOR would see them", "host": "Hf₀.₅Zr₀.₅O₂ in hafnia's polar orthorhombic form, with Hf and Zr in alternate (001) planes", "formula": "HfZrO4", "defect": "Rh on a site of Hf", "symbol": "Rh_Hf", "charge": 0, "spin_S": "1/2", "method": "Every coupling is calculated by DFT, and not measured, in the plane-wave PAW program VASP 6.6.1 (a patched build), with the tensors as in Szász, Hornos, Marsman and Gali (Phys. Rev. B 88, 075202). Each is under its method's name: the screened hybrid HSE06; DD-PBE0, an unscreened hybrid with a share of 1/ε∞ = 0.205 of exact exchange (with ε∞ from r²SCAN in our DFT code); the meta-GGA r²SCAN; or the GGA PBEsol. With less exact exchange a trapped carrier tends to spread further. The cell has 144 sites, on r²SCAN's lattice from our DFT code, with the Γ point alone, a cutoff of 400 eV and the PAW files Hf_sv, O, Rh_sv_GW and Zr_sv_GW. The starting structure and the spin came from an earlier search over sites, shapes and spins, in r²SCAN and HSE06 in our DFT code. HSE06 relaxed it at that spin, aiming at forces under 0.05 eV/Å. Each method was then made self-consistent at that one structure and spin, from HSE06's orbitals. The contact term includes VASP's perturbative term for the core's polarisation at O and Rh, which VASP finds with a GGA's potential in every method. It leaves out the frozen core's polarisation at Hf and Zr. No quadrupole coupling is given for Hf, as the field gradient there depends too much on the PAW file or on spin–orbit coupling. The calculation is scalar-relativistic, with no spin–orbit coupling, and so has no g shift and no orbital term. It has no vibrations either. Nuclear spins, moments and abundances are from EasySpin's table, after Stone (IAEA INDC(NDS)-0658 and 0650).", "lab_check": "For transition-metal guests' own nuclei, the method missed its check against 28 measured couplings: HSE06's median error in a coupling's size was 39%, with 8 within 30%. DD-PBE0's was 39%, r²SCAN's 51% and PBEsol's 48%. Even the 16 d³ and d⁵ ions of V to Fe, which have little orbital moment, were all too small in size in HSE06, by 30 to 57%. The 5 d⁷ and d⁸ ions of Co, Ni and Cu, whose orbital term is left out, were all too large, by 15 to 216%. For nuclei other than transition-metal guests' own, the method passed its check against 73 measured couplings of 45 centres: HSE06's median error in a coupling's size was 7%, with 65 within 30%. DD-PBE0's was 7%, r²SCAN's 10% and PBEsol's 19%. HSE06's median error in 16 measured quadrupole couplings' sizes was 8%, and 58 of 71 centres had the point group of their source's model. Signs weren't checked, and many of the measured values were read from abstracts or from others' tables. Another 8 measured centres have no finished calculation.", "known_error": "In tests in HSE06 on a few centres, the largest coupling of the atom with the most spin changed by up to 7% in a cell twice as large (5 centres, in SiC, AlN, Si₃N₄ and HfO₂), by up to 3% with a higher cutoff and finer grids (9 centres), and by under 1% when relaxed further (10). In the first two of those tests, weaker couplings changed by up to 11% and 6%. All of those were at the Γ point. For five more centres in smaller cells of InGaZnO₄, In₂O₃ and ZnO, three of them at a mean-value point, the higher cutoff and finer grids changed none by over 4%. In narrower gaps the spin reaches further, and the errors are larger: for Se⁺ in Si, in PBEsol, 512 sites on a mesh changed the nearest Si's coupling by about 20%, and a weaker one by over a factor of two. Each PAW file was tested on a few small radicals or free ions, against all-electron X2C in PySCF in the same functional, with the coupling's operator by our own code. Each isotope below has VASP's error in a for the worst test with s-like spin, and for the worst with pure p or d spin, whose a comes from polarisation alone, where there was such a test. Those errors are percentages of the all-electron HSE06 value, and a positive one lies on the side away from zero. With p or d spin, much of r²SCAN's and PBEsol's difference from HSE06 in a is this error in the core's treatment, so b and the atoms' spins compare the functionals more fairly. The field gradients weren't tested in that way. Quadrupole couplings of B, Zn, Ga, Ge and In may be somewhat off. Searching 47 defects again, with three times the random moves, found a state that was over 0.1 eV lower at 5 of their 154 stable charges (3%), all in oxides.", "definitions": "Couplings are for H = S·A·I, with the state's whole spin S, and include the sign of the isotope's magnetic moment. The isotropic part a is the contact term. The axial part b is half of the dipolar principal value of largest size, so an axial tensor has a + 2b along its axis and a − b across it. At g = 2, 28.0 MHz splits a line by 1 mT. Vzz is the electric field gradient's principal value of largest size, and η is |Vxx − Vyy|/|Vzz|. In the methods other than HSE06, b and Vzz are from the principal values whose axes lie nearest to HSE06's. An atom's spin is the net spin, in electrons, of all the space that is nearer to it than to any other atom, so a vacancy's is shared among its neighbours. The parts by angular momentum are those within its PAW sphere, which misses much of a diffuse orbital and can take in some of a neighbour's. Places are in Å from the defect's middle. They and the axes are in the Cartesian frame of the primitive cell below. A small v is a vacancy.", "notes": ["Spin lies in the d shell of Rh. Except in high-spin d⁵ and octahedral d³, the missing orbital term can change its couplings by up to a factor of three, or even their sign.", "A small a of Zr is rough, and wasn't used in finding the point group. The couplings were calculated with VASP's fine grid doubled. "], "structure_in_HSE06": {"in_words": "One Rh lies on a 7-fold site of Hf, with 6 O at 1.94 to 2.09 Å.", "atoms_as_element_x_y_z_spin": ["Rh 0.00 0.00 0.00 0.71", "O 0.32 -0.94 1.66 0.07", "O -1.04 -1.47 -0.83 0.10", "O 1.54 -0.96 -0.86 -0.01", "O 1.06 1.37 1.08 0.00", "O 0.75 1.34 -1.39 0.09", "O -1.52 1.03 1.00 0.00", "O -1.97 1.25 -1.57 0.02"]}, "spin_on_all_atoms_by_element": {"HSE06": {"Hf": 0.0, "O": 0.27, "Rh": 0.71, "Zr": 0.01}, "DD-PBE0": {"Hf": 0.0, "O": 0.29, "Rh": 0.7, "Zr": 0.01}, "r²SCAN": {"Hf": 0.0, "O": 0.32, "Rh": 0.67, "Zr": 0.01}, "PBEsol": {"Hf": 0.0, "O": 0.37, "Rh": 0.61, "Zr": 0.02}}, "isotopes": {"¹⁰³Rh": {"I": "1/2", "γ/2π_MHz/T": -1.348, "natural_abundance_percent": 100.0, "tests_on_radicals": {"with pure d spin": {"all_electron_a_in_HSE06_MHz": 95.3, "VASP's_error_percent": {"HSE06": 2, "r²SCAN": 7, "PBEsol": 1}}}}, "¹⁷O": {"I": "5/2", "γ/2π_MHz/T": -5.774, "Q_barn": -0.0256, "natural_abundance_percent": 0.038, "tests_on_radicals": {"with s-like spin": {"all_electron_a_in_HSE06_MHz": -275, "VASP's_error_percent": {"HSE06": 3, "r²SCAN": 15, "PBEsol": 6}}, "with pure p spin": {"all_electron_a_in_HSE06_MHz": -58.8, "VASP's_error_percent": {"HSE06": 5, "r²SCAN": 69, "PBEsol": 19}}, "VASP's_error_in_b_in_HSE06_percent": 2}}, "⁹¹Zr": {"I": "5/2", "γ/2π_MHz/T": -3.975, "Q_barn": -0.176, "natural_abundance_percent": 11.22, "tests_on_radicals": {"with pure d spin": {"all_electron_a_in_HSE06_MHz": 241, "VASP's_error_percent": {"HSE06": 16, "r²SCAN": 58}}, "with s-like spin": {"all_electron_a_in_HSE06_MHz": -255, "VASP's_error_percent": {"HSE06": -12, "r²SCAN": -9, "PBEsol": -10}}, "VASP's_error_in_b_in_HSE06_percent": 0}}, "¹⁷⁷Hf": {"I": "7/2", "γ/2π_MHz/T": 1.728, "Q_barn": 3.37, "natural_abundance_percent": 18.6, "tests_on_radicals": {"with pure d spin": "none", "with s-like spin": {"all_electron_a_in_HSE06_MHz": 511, "VASP's_error_percent": {"HSE06": 10, "r²SCAN": 10, "PBEsol": 12}}, "VASP's_error_in_b_in_HSE06_percent": -7}}}, "about_the_shells": "No symmetry was imposed on the runs. The approximate point group has those of the crystal's operations that keep the nearby atoms within 0.07 Å (0.2 Å in a flexible network, if its bonds match), and the main spins and their couplings within 15%, in HSE06 or on a mesh if one was run. Spins and tensors are averaged over it, since the supercell and its k-point often have less symmetry than the defect. Where they split like nuclei by more than that, the group found is too low. A shell is the nuclei of one element that lie about as far from the defect's middle and whose principal values match within about 5% of the largest, by symmetry or by chance. Its values are their mean, and its place, neighbours and axis are those of one of them. Only the defect's own atoms, those with the most spin and the most strongly coupled are given, and none that lies nearly as close to the defect's image in the next cell. The values are for one frozen structure, whose spin can be gathered on fewer atoms than ESR finds. A real centre that hops or tunnels between like distortions shows their average, and one on another of the host's sites may differ.", "approximate_point_group": "C1", "shells": [{"nucleus": "¹⁰³Rh", "count": 1, "role": "the defect's own and the one with the most spin in HSE06", "place_Å": "0.00 0.00 0.00", "neighbours": "6 O at 1.94 to 2.09 Å", "spin_on_each_atom": {"HSE06": 0.714, "DD-PBE0": 0.698, "r²SCAN": 0.667, "PBEsol": 0.611}, "spin_in_its_sphere_in_HSE06": {"s": 0.003, "p": 0.007, "d": 0.688, "f": 0.001}, "isotropic_a_MHz": {"HSE06": 42.4, "DD-PBE0": 41.0, "r²SCAN": 43.5, "PBEsol": 23.0}, "core's_part_of_a_in_HSE06_MHz": 14.5, "axial_b_MHz": {"HSE06": 23.6, "DD-PBE0": 23.2, "r²SCAN": 20.2, "PBEsol": 21.3}, "principal_values_in_HSE06_MHz": [89.5, 23.8, 13.8], "axis_of_b_in_HSE06": "-0.49 0.69 0.53"}, {"nucleus": "¹⁷O", "count": 1, "place_Å": "0.75 1.34 -1.39", "from_the_nearest_atom_with_the_most_spin_Å": 2.07, "neighbours": "1 Rh at 2.07 Å, 2 Zr at 2.13 to 2.25 Å and 1 Hf at 2.35 Å", "spin_on_each_atom": {"HSE06": 0.095, "DD-PBE0": 0.095, "r²SCAN": 0.098, "PBEsol": 0.095}, "spin_in_its_sphere_in_HSE06": {"s": 0.004, "p": 0.076}, "isotropic_a_MHz": {"HSE06": -26.9, "DD-PBE0": -25.4, "r²SCAN": -29.7, "PBEsol": -18.9}, "core's_part_of_a_in_HSE06_MHz": 12.6, "axial_b_MHz": {"HSE06": -16.3, "DD-PBE0": -16.2, "r²SCAN": -16.6, "PBEsol": -15.1}, "principal_values_in_HSE06_MHz": [-59.4, -11.2, -10.1], "axis_of_b_in_HSE06": "-0.02 -0.47 0.88", "quadrupole_coupling_eQVzz/h_MHz": {"HSE06": -4.57, "DD-PBE0": -4.56, "r²SCAN": -4.49, "PBEsol": -4.36}, "η_in_HSE06": 0.44}, {"nucleus": "¹⁷O", "count": 1, "place_Å": "-1.04 -1.47 -0.83", "from_the_nearest_atom_with_the_most_spin_Å": 1.98, "neighbours": "1 Rh at 1.98 Å, 1 Zr at 2.21 Å and 1 Hf at 2.22 Å", "spin_on_each_atom": {"HSE06": 0.097, "DD-PBE0": 0.104, "r²SCAN": 0.116, "PBEsol": 0.132}, "spin_in_its_sphere_in_HSE06": {"s": 0.002, "p": 0.077}, "isotropic_a_MHz": {"HSE06": -9.0, "DD-PBE0": -8.42, "r²SCAN": -15.8, "PBEsol": -5.77}, "core's_part_of_a_in_HSE06_MHz": 13.1, "axial_b_MHz": {"HSE06": -17.5, "DD-PBE0": -18.2, "r²SCAN": -19.1, "PBEsol": -20.4}, "principal_values_in_HSE06_MHz": [-44.0, 10.2, 6.75], "axis_of_b_in_HSE06": "0.31 -0.44 0.84", "quadrupole_coupling_eQVzz/h_MHz": {"HSE06": -5.88, "DD-PBE0": -5.73, "r²SCAN": -5.46, "PBEsol": -5.07}, "η_in_HSE06": 0.7}, {"nucleus": "¹⁷O", "count": 1, "place_Å": "0.32 -0.94 1.66", "from_the_nearest_atom_with_the_most_spin_Å": 1.94, "neighbours": "1 Rh at 1.94 Å and 2 Zr at 2.06 to 2.21 Å", "spin_on_each_atom": {"HSE06": 0.066, "DD-PBE0": 0.068, "r²SCAN": 0.072, "PBEsol": 0.08}, "spin_in_its_sphere_in_HSE06": {"s": 0.002, "p": 0.05}, "isotropic_a_MHz": {"HSE06": -13.2, "DD-PBE0": -13.0, "r²SCAN": -17.8, "PBEsol": -12.1}, "core's_part_of_a_in_HSE06_MHz": 8.42, "axial_b_MHz": {"HSE06": -13.8, "DD-PBE0": -13.9, "r²SCAN": -14.2, "PBEsol": -13.8}, "principal_values_in_HSE06_MHz": [-40.9, 3.44, -2.26], "axis_of_b_in_HSE06": "0.63 0.53 -0.56", "quadrupole_coupling_eQVzz/h_MHz": {"HSE06": -6.77, "DD-PBE0": -6.69, "r²SCAN": -6.47, "PBEsol": -6.15}, "η_in_HSE06": 0.6}, {"nucleus": "⁹¹Zr", "count": 1, "place_Å": "-0.56 -2.66 2.40", "from_the_nearest_atom_with_the_most_spin_Å": 3.62, "neighbours": "7 O at 2.06 to 2.29 Å", "spin_on_each_atom": {"HSE06": 0.006, "DD-PBE0": 0.007, "r²SCAN": 0.007, "PBEsol": 0.009}, "spin_in_its_sphere_in_HSE06": {"s": 0.002, "p": 0.001, "d": 0.004}, "isotropic_a_MHz": {"HSE06": -12.8, "DD-PBE0": -12.9, "r²SCAN": -12.6, "PBEsol": -12.7}, "axial_b_MHz": {"HSE06": -2.4, "DD-PBE0": -2.47, "r²SCAN": -2.57, "PBEsol": -2.85}, "principal_values_in_HSE06_MHz": [-17.6, -10.4, -10.3], "axis_of_b_in_HSE06": "0.43 0.87 -0.26", "quadrupole_coupling_eQVzz/h_MHz": {"HSE06": 16.3, "DD-PBE0": 16.3, "r²SCAN": 16.4, "PBEsol": 16.2}, "η_in_HSE06": 0.76}, {"nucleus": "¹⁷O", "count": 1, "place_Å": "-1.97 1.25 -1.57", "from_the_nearest_atom_with_the_most_spin_Å": 2.81, "neighbours": "1 Hf at 2.02 Å and 2 Zr at 2.02 to 2.13 Å", "spin_on_each_atom": {"HSE06": 0.016, "DD-PBE0": 0.016, "r²SCAN": 0.017, "PBEsol": 0.02}, "spin_in_its_sphere_in_HSE06": {"s": 0.001, "p": 0.012}, "isotropic_a_MHz": {"HSE06": -6.91, "DD-PBE0": -6.75, "r²SCAN": -7.57, "PBEsol": -6.41}, "core's_part_of_a_in_HSE06_MHz": 1.82, "axial_b_MHz": {"HSE06": -2.61, "DD-PBE0": -2.65, "r²SCAN": -2.82, "PBEsol": -2.9}, "principal_values_in_HSE06_MHz": [-12.1, -4.39, -4.21], "axis_of_b_in_HSE06": "0.82 -0.33 0.47", "quadrupole_coupling_eQVzz/h_MHz": {"HSE06": 0.75, "DD-PBE0": 0.75, "r²SCAN": 0.78, "PBEsol": 0.75}, "η_in_HSE06": 0.95}, {"nucleus": "⁹¹Zr", "count": 1, "place_Å": "-0.57 2.42 -2.67", "from_the_nearest_atom_with_the_most_spin_Å": 3.65, "neighbours": "7 O at 2.08 to 2.30 Å", "spin_on_each_atom": {"HSE06": 0.003, "DD-PBE0": 0.003, "r²SCAN": 0.003, "PBEsol": 0.004}, "spin_in_its_sphere_in_HSE06": {"s": 0.001, "p": 0.001, "d": 0.001}, "isotropic_a_MHz": {"HSE06": -6.74, "DD-PBE0": -6.73, "r²SCAN": -6.43, "PBEsol": -7.64}, "axial_b_MHz": {"HSE06": -1.56, "DD-PBE0": -1.6, "r²SCAN": -1.68, "PBEsol": -1.83}, "principal_values_in_HSE06_MHz": [-9.87, -5.27, -5.09], "axis_of_b_in_HSE06": "0.70 -0.41 0.59", "quadrupole_coupling_eQVzz/h_MHz": {"HSE06": 26.4, "DD-PBE0": 26.4, "r²SCAN": 26.0, "PBEsol": 25.9}, "η_in_HSE06": 0.3}, {"nucleus": "¹⁷⁷Hf", "count": 1, "place_Å": "2.43 2.43 -0.17", "from_the_nearest_atom_with_the_most_spin_Å": 3.44, "neighbours": "7 O at 2.02 to 2.35 Å", "spin_on_each_atom": {"HSE06": 0.0, "DD-PBE0": 0.0, "r²SCAN": 0.0, "PBEsol": 0.001}, "spin_in_its_sphere_in_HSE06": {"d": -0.001}, "isotropic_a_MHz": {"HSE06": 2.48, "DD-PBE0": 2.62, "r²SCAN": 2.49, "PBEsol": 3.0}, "axial_b_MHz": {"HSE06": 0.52, "DD-PBE0": 0.53, "r²SCAN": 0.55, "PBEsol": 0.62}, "principal_values_in_HSE06_MHz": [3.52, 2.1, 1.83], "axis_of_b_in_HSE06": "0.84 0.43 -0.33"}], "agreement_between_methods": {"about": "Each is against HSE06. The overlap is 1 − Σ|s − s′|/Σ(|s| + |s′|) over all atoms, and is 1 where their spins are the same. The counts and the mean are over the shells above that have a principal value of 5 MHz or more in HSE06, and the mean is of the changes' sizes, in the principal value whose axis lies nearest to that of HSE06's largest. DD-PBE0 has nearly HSE06's share of exact exchange in this host, so their agreement is little test.", "DD-PBE0": {"overlap_of_the_atoms'_spins": 0.98, "shells_with_the_same_sign_of_a": "7 of 7", "same_strongest_shell": true, "mean_change_in_the_largest_principal_value_percent": 1}, "r²SCAN": {"overlap_of_the_atoms'_spins": 0.95, "shells_with_the_same_sign_of_a": "7 of 7", "same_strongest_shell": true, "mean_change_in_the_largest_principal_value_percent": 8}, "PBEsol": {"overlap_of_the_atoms'_spins": 0.9, "shells_with_the_same_sign_of_a": "7 of 7", "same_strongest_shell": true, "mean_change_in_the_largest_principal_value_percent": 10}}, "host_crystal": {"space_group": "Pc", "primitive_cell_Å": ["0.0000 5.0511 0.0000", "-0.0077 0.0000 5.0781", "5.2654 0.0000 -0.0080"], "supercell_matrix": [[-2, 1, -1], [1, -2, -1], [-1, -2, 1]], "nearest_image_Å": 12.5}, "run_times": ["a rough start in PBEsol or PBEsol+U, an HSE06 relaxation, and the couplings in HSE06 and then in the three other methods, in VASP (144 atoms): 10,732 s on 16 vCPUs (AMD EPYC)."]}